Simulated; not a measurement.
{"formula": "Y3Mn2Fe7", "space_group": "R-3m", "property": "plasma frequency and Fermi velocity", "method": {"name": "r²SCAN", "program": "The DFT code and BoltzTraP2 26.3.1", "known_error": "In our tests on 28 metals, its plasma frequencies missed the measured ones by 13% in the median and were mostly too high, most of all in the magnets Fe and FeSn, at 1.7 and 2.6 times the measured."}, "notes": ["BoltzTraP2 interpolated the bands from 826 irreducible k-points. The sums over the Fermi surface are at 300 K, without spin–orbit coupling. The plasma frequency is Drude's, unscreened. All electrons are taken to have one mean free path λ, which isn't calculated. Correlations that make electrons heavier are left out.", "These are the figures of the magnetic order that is given, and can change much with that order.", "The remaining notes are on the crystal's structure and ground state.", "r²SCAN puts the magnetic metals Cr, Fe and Co too low in energy beside many of their compounds, so one that has been made can seem unstable, most of all where that element is among its competing phases.", "r²SCAN can give a metal moments that are too large, or that the real one lacks, and can choose the wrong order."], "values": {"plasma_frequency_eV": 2.82, "rms_fermi_velocity_1e5_m_per_s": 3.63, "resistivity_times_mean_free_path_1e-16_ohm_m2": 26.1, "lowest_plasma_frequency_eV": 2.0, "highest_plasma_frequency_eV": 3.15, "resistivity_times_mean_free_path_along_best_axis_1e-16_ohm_m2": 21.5, "resistivity_times_mean_free_path_along_worst_axis_1e-16_ohm_m2": 46.0, "spin_polarisation_of_current_percent": 46}, "structure": {"cell": {"a": 5.223, "c": 24.939}, "sites": [["Y", "3a", 0, 0, 0], ["Y", "6c", 0, 0, 0.1418], ["Mn", "6c", 0, 0, 0.3327], ["Fe", "3b", 0, 0, 0.5], ["Fe", "18h", 0.1655, 0.8345, 0.4169]], "relaxed_in": "r²SCAN", "starting_structure": "a calculated one from the Alexandria database"}, "ground_state": {"method": "r²SCAN", "program": "dft", "energy_above_hull_meV_per_atom": 82, "magnetic_order": "ferromagnetic"}, "notes_on_the_results": {"notes": ["The plasma frequency is 3.15 eV in the ab plane and 2.00 along c, with a root mean square of 2.82.", "The resistivity times λ is 21.5 × 10⁻¹⁶ Ω m² in the ab plane and 46.0 along c, with a harmonic mean of 26.1.", "The mean plasma frequency is 2.41 eV for the majority spin and 1.47 eV for the minority spin, which add in squares. In these sums the two spins have 0.12 and 0.26 states per eV and atom, with root-mean-square velocities of 5.51 and 2.28 × 10⁵ m/s. With one relaxation time, the current's spin polarisation is 46%, in favour of the majority spin."]}, "run_times": {"this_property": ["r²SCAN single point with band energies, 9 runs (12 atoms, 512 k-points, spin-polarised): from 20 s (bands at 48 k-points) to 3.1 min (bands at 320 k-points) on 16 vCPUs, summing to 8.4 min.", "BoltzTraP2, band interpolation and Boltzmann transport, 4 runs (12 atoms, 18 bands): from 10 s (290 irreducible k-points) to 13 s (826 irreducible k-points) on 4 vCPUs (AMD EPYC), summing to 47 s.", "Together these used 2.3 vCPU-hours."]}}